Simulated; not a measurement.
{"formula": "Ba3Fe2ZrO9", "space_group": "P-3m1", "property": "relaxed structure and formation energy", "method": {"name": "r²SCAN+U (U = 2.5 eV on Fe)", "program": "dft", "known_error": "On oxides and halides with a U in our tests, it missed measured formation enthalpies by 0.03 eV per atom and volumes by 1% on average. Its competing phases and elements may have used any of our builds. Put on one zero, their energies agreed within 0.13 meV per atom in nine of ten, but about one magnetic run in fifty ended in another state."}, "notes": ["A learned potential took the relaxation's first steps, and DFT finished it. No distortion of lower symmetry was looked for, except any that an order of spins or orbitals brings, so the crystal may be unstable against one.", "The hull is built from a list of measured and predicted phases of these elements, in the same method. Most of those were relaxed by a learned potential and then loosely by DFT, which in a few left the potential's cell as it was.", "The energies of the metals with a U, and of O₂, F₂ and Cl₂, each have a shift that is fitted to measured formation enthalpies.", "The states at the Fermi level are averaged over about 0.1 eV.", "A label such as Ba1 counts that element's sites, in the structure's order.", "The formation energy is relative to bcc Ba, Fe's fitted energy, ω-Zr (not its usual form) and O₂'s fitted energy.", "Our list of phases has no other structure of this formula, so none was compared.", "r²SCAN+U can choose the wrong magnetic order, or give one to a crystal that really has none."], "caution": "Some of these results are doubtful; see the notes after them.", "structure": {"cell": {"a": 5.709, "c": 6.993}, "sites": [["Ba", "1a", 0, 0, 0], ["Ba", "2d", "1/3", "2/3", 0.3249], ["Fe", "2d", "1/3", "2/3", 0.8351], ["Zr", "1b", 0, 0, 0.5], ["O", "3e", 0.5, 0, 0], ["O", "6i", 0.1718, 0.8282, 0.6742]], "relaxed_in": "r²SCAN+U (U = 2.5 eV on Fe)", "before_relaxation": {"source": "a calculated one from the Alexandria database", "space_group": "P-3m1", "cell": {"a": 5.803, "c": 7.116}, "sites": [["Ba", "1a", 0, 0, 0], ["Ba", "2d", "1/3", "2/3", 0.3252], ["Fe", "2d", "1/3", "2/3", 0.8351], ["Zr", "1b", 0, 0, 0.5], ["O", "3e", 0.5, 0, 0], ["O", "6i", 0.1711, 0.8289, 0.6729]]}}, "values": {"formation_energy_eV_per_atom": -2.659, "energy_above_hull_meV_per_atom": 41, "band_gap_eV": 0.0, "states_at_fermi_level_per_eV_per_atom": 0.08, "unenhanced_sommerfeld_coefficient_mJ_per_K2_per_mol_of_atoms": 0.19, "density_g_per_cm3": 6.38, "volume_Å3_per_atom": 13.16, "magnetic_order": "ferromagnetic", "kind_of_order_is_decided_in_this_method": true, "net_moment_μB_per_formula_unit": 8.0, "dimensions_of_bonding": 3, "is_polar": false, "nearest_neighbours_Å": {"Fe–O": 1.95, "Zr–O": 2.09, "Ba–O": 2.81}, "neighbours": {"Ba1": "12 O (6 at 2.84 and 6 at 2.85 Å) [BaO₁₂ cuboctahedron]", "Ba2": "12 O (3 at 2.81, 6 at 2.86 and 3 at 2.92 Å) [BaO₁₂ cuboctahedron]", "Fe": "6 O (3 at 1.95 and 3 at 2.01 Å) [FeO₆ octahedron]", "Zr": "6 O at 2.09 Å [ZrO₆ octahedron]", "O1": "2 Fe at 2.01 Å (180° apart) and 4 Ba (2 at 2.81 and 2 at 2.85 Å)", "O2": "1 Fe at 1.95 Å, 1 Zr at 2.09 Å (Fe–O–Zr 180°) and 4 Ba (1 at 2.84, 2 at 2.86 and 1 at 2.92 Å)"}, "shortest_distances_of_other_pairs_Å": {"Ba–Fe": 3.43, "Ba–Zr": 3.5}, "lowest_mixture_of_other_formulas": [{"formula": "BaFeO3", "space_group": "R3m", "share_of_atoms": 0.667, "formation_energy_eV_per_atom": -2.208}, {"formula": "BaZrO3", "space_group": "Pm-3m", "share_of_atoms": 0.333, "formation_energy_eV_per_atom": -3.685, "structure_is_from": "the Materials Project"}], "energy_above_that_mixture_meV_per_atom": 41}, "notes_on_the_results": {"notes": ["Through its 12 O, Ba1 shares faces with 6 Ba, 6 Fe and 2 Zr, and corners with 12 Ba. Through its 12 O, Ba2 shares faces with 6 Ba, 5 Fe and 3 Zr, and corners with 12 Ba. Through its 6 O, Fe shares faces with 8 Ba, and corners with 3 Fe (Fe–O–Fe 180°) and 3 Zr. Through its 6 O, Zr shares faces with 8 Ba, and corners with 6 Fe.", "The Fe ions lie on a symmetry axis and, by a rough count from the net moment, may have their d level partly filled, and no run started from a Jahn–Teller distortion that alternates from ion to ion. So r²SCAN+U could have missed a gap that needs such a distortion, or an order of the orbitals or charges.", "Occupations of the d shells' natural orbitals, out of 1 for each spin, with U = 2.5 eV on Fe: Fe, majority 1.00 × 3, 0.89 × 2 and minority 0.29 × 2, 0.15 × 2, 0.14.", "The electrons with a U may settle in several states, and this is the lowest that a search found in this cell.", "It has no gap, as the valence and conduction bands overlap, by at least 0.41 eV.", "The crystal comes out as a metal with its U, which suits insulators: a U favours moments, and an order of charges or orbitals that would open a gap can be missed."]}, "run_times": {"relaxation_and_ground_state": ["The learned potential PET-OMat, first guess at the structure, which DFT may not use (15 atoms): 10 s on 4 vCPUs (AMD EPYC).", "r²SCAN+U single point, 12 runs (15 atoms): from 8 s (36 k-points, spin-polarised, light settings) to 27 s (144 k-points, spin-polarised, light settings) on 4 vCPUs (AMD EPYC), summing to 3.4 min.", "r²SCAN+U single point, 11 runs (spin-polarised): from 13 s (30 atoms, 72 k-points, light settings) to 85 s (60 atoms, 96 k-points, light settings) on 16 vCPUs (AMD EPYC), summing to 4.8 min.", "r²SCAN+U search for the lowest filling of the orbitals, 2 runs (15 atoms, 18 k-points, spin-polarised, light settings): 8 to 10 s each on 4 vCPUs (AMD EPYC).", "r²SCAN+U relaxation, 2 runs (spin-polarised): 17 s (15 atoms, 243 k-points, 6 steps) and 34 s (30 atoms, 144 k-points, 5 steps) on 16 vCPUs (AMD EPYC).", "r²SCAN+U single point with band energies, 4 runs (15 atoms, 486 k-points, spin-polarised): from 18 s (bands at 6 k-points) to 50 s (bands at 396 k-points) on 16 vCPUs (AMD EPYC), summing to 2.1 min.", "Together these used 2.3 vCPU-hours."]}}